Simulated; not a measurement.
{"formula": "Na3Ce2YS6", "space_group": "C2/m", "property": "electric field gradients and quadrupole couplings", "method": {"name": "r²SCAN", "program": "dft", "known_error": "In our tests on 74 crystals, none a known magnet or with a U, 83 quadrupole couplings lay typically 10% from the measured ones, but small ones can be far off, and in four salts with nearly degenerate d orbitals Fe's Mössbauer splittings were mostly 1.6 to 3 times too large."}, "notes": ["The gradients are for atoms at rest. Vzz is the tensor's principal value of largest size. A coupling is the size of eQVzz/h, for the isotope's tabulated quadrupole moment Q (Stone, IAEA, INDC(NDS)-0833, 2021). A site's number counts its element's sites in the structure's order.", "Spin–orbit coupling is left out, which can move the gradients at and beside Ce. In our tests it moved some heavy elements' by next to nothing, and Bi's in Bi₂Se₃ by over half.", "The gradients are those of the magnetic state, whose order, uneven filling of the orbitals or slight distortion can give a site a gradient or an asymmetry that the structure's symmetry forbids. Where it makes a site's atoms differ, the largest is given. An NQR line leaves out the hyperfine field of that order, which would split it.", "The remaining notes are on the crystal's structure and ground state.", "r²SCAN leaves the 4f electron of trivalent Ce at the Fermi level, which can make an insulator a metal. A partly filled 4f shell has several states in r²SCAN, and a calculation can end in one that is up to 0.1 eV per atom above the lowest.", "Beside the open 4f shell of trivalent Ce, Eu or Yb, the gap in r²SCAN usually opens at the 4f levels, and was 4 to 8 times too narrow in our tests on five oxides.", "r²SCAN can choose the wrong magnetic order, or give one to a crystal that really has none."], "caution": "The crystal's structure or ground state is in some doubt; see the notes after the results.", "structure": {"cell": {"a": 7.11, "b": 12.321, "c": 7.033, "beta": 109.72}, "sites": [["Na", "2a", 0, 0, 0], ["Na", "4g", 0, 0.3337, 0], ["Ce", "4h", 0, 0.1666, 0.5], ["Y", "2d", 0, 0.5, 0.5], ["S", "4i", 0.2536, 0, 0.7314], ["S", "8j", 0.2396, 0.3381, 0.7332]], "relaxed_in": "r²SCAN", "starting_structure": "a calculated one from the Alexandria database"}, "values": {"sites": {"Na1": {"Vzz_1e21_V_per_m2": 0.31, "asymmetry": 0.53, "Vzz_axis": "towards a neighbouring S", "isotope": "23Na", "quadrupole_coupling_size_MHz": 0.778, "highest_NQR_line_MHz": 0.407}, "Na2": {"Vzz_1e21_V_per_m2": -0.169, "asymmetry": 0.04, "Vzz_axis": "at 12° to its shortest bond (to S)", "isotope": "23Na", "quadrupole_coupling_size_MHz": 0.425, "highest_NQR_line_MHz": 0.213}, "Ce": {"Vzz_1e21_V_per_m2": null}, "Y": {"Vzz_1e21_V_per_m2": 1.37, "asymmetry": 0.25}, "S1": {"Vzz_1e21_V_per_m2": 0.94, "asymmetry": 0.11, "isotope": "33S", "quadrupole_coupling_size_MHz": 1.58, "highest_NQR_line_MHz": 0.79}, "S2": {"Vzz_1e21_V_per_m2": 0.96, "asymmetry": 0.24, "isotope": "33S", "quadrupole_coupling_size_MHz": 1.61, "highest_NQR_line_MHz": 0.813}}}, "ground_state": {"method": "r²SCAN", "program": "dft", "energy_above_hull_meV_per_atom": 4, "magnetic_order": "ferromagnetic", "kind_of_order_is_decided_in_this_method": false}, "notes_on_the_results": {"notes": ["In 10²¹ V/m², Vzz comes out as +4.42 (asymmetry 0.06) at Ce. That isn't given as a value, since the f shell may be partly filled, and this calculation can't be relied on for which of its orbitals are filled.", "The remaining notes are on the crystal's structure and ground state.", "The magnetic order is undecided, since the lowest states are too close to rank with confidence.", "The gap depends on the order: in r²SCAN and on the same k-points, another state, with opposed spins and no net moment, has a gap that is 0.11 eV wider."]}, "run_times": {"this_property": ["r²SCAN single point with electric field gradients (12 atoms, 135 k-points, spin-polarised): 45 s on 16 vCPUs (Intel Xeon)."]}}